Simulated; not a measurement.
{"formula": "Ba3In2Ga2Ge4", "space_group": "P-3m1", "property": "Bader charges", "method": {"name": "r²SCAN, with Bader's analysis of the density", "program": "our DFT code", "known_error": "In our tests on over 100 crystals, our DFT code's and VASP's mean charges of an element differed by 0.01 e in the median, and by about 0.3 e at most, in perchlorates, where our DFT code's match a calculation with all the electrons."}, "notes": ["Sites are numbered by element in the order of the structure's list, and are given only where an element's atoms differ by 0.05 e or more.", "A Bader charge is not an oxidation state: in a salt it's usually smaller, and in an alloy it also counts how the atoms share the space.", "Our own script averages the atoms' charges, and gives any maximum of the density on a bond between two like atoms of a non-metal or metalloid to those atoms.", "Electrons between the atoms, as in an electride, count as an atom's unless the density has a maximum there."], "caution": "The crystal's structure or ground state is in some doubt; see the notes after the results.", "structure": {"cell": {"a": 4.437, "c": 18.219}, "sites": [["Ba", "1a", 0, 0, 0], ["Ba", "2c", 0, 0, 0.2806], ["In", "2d", "1/3", "2/3", 0.4423], ["Ga", "2d", "1/3", "2/3", 0.8718], ["Ge", "2d", "1/3", "2/3", 0.1487], ["Ge", "2d", "1/3", "2/3", 0.6033]], "relaxed_in": "r²SCAN", "starting_structure": "a calculated one from the Alexandria database"}, "values": {"mean_charges_e": {"Ba": 1.23, "In": 0.36, "Ga": -0.29, "Ge": -0.96}, "charges_of_unlike_sites_e": {"Ge1": -0.92, "Ge2": -0.99}, "mean_basin_volumes_Å3": {"Ba": 29.0, "In": 24.8, "Ga": 25.8, "Ge": 30.6}}, "ground_state": {"method": "r²SCAN", "program": "our DFT code", "energy_above_hull_meV_per_atom": 39, "magnetic_order": "none"}, "notes_on_the_results": {"notes": ["The remaining notes are on the crystal's structure and ground state.", "The crystal's relaxation moved far from the starting structure."]}, "run_times": {"this_property": ["Our DFT code, r²SCAN single point with Bader charges (11 atoms, 363 k-points): 27 s on 4 vCPUs (AMD EPYC)."]}}